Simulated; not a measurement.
{"formula": "Mg2CrTi3S8", "space_group": "R-3m", "property": "electric field gradients and quadrupole couplings", "method": {"name": "r²SCAN", "program": "dft", "known_error": "In our tests on 74 crystals, none a known magnet or with a U, 83 quadrupole couplings lay typically 10% from the measured ones, but small ones can be far off, and in four salts with nearly degenerate d orbitals Fe's Mössbauer splittings were mostly 1.6 to 3 times too large."}, "notes": ["The gradients are for atoms at rest. Vzz is the tensor's principal value of largest size. A coupling is the size of eQVzz/h, for the isotope's tabulated quadrupole moment Q (Stone, IAEA, INDC(NDS)-0833, 2021). A site's number counts its element's sites in the structure's order.", "The gradients are those of the magnetic state, whose order, uneven filling of the orbitals or slight distortion can give a site a gradient or an asymmetry that the structure's symmetry forbids. Where it makes a site's atoms differ, the largest is given. An NQR line leaves out the hyperfine field of that order, which would split it.", "The remaining notes are on the crystal's structure and ground state.", "Without a U, r²SCAN can turn an insulating sulfide or selenide with moments into a metal, as r²SCAN did GaV₄S₈ in our tests, though most such metals had no gap in HSE06 either.", "r²SCAN can give a metal moments that are too large, or that the real one lacks, and can choose the wrong order."], "caution": "Some of these results are doubtful; see the notes after them.", "structure": {"cell": {"a": 7.257, "c": 18.107}, "sites": [["Mg", "6c", 0, 0, 0.3747], ["Cr", "3a", 0, 0, 0], ["Ti", "9d", 0.5, 0, 0.5], ["S", "6c", 0, 0, 0.2412], ["S", "18h", 0.1518, 0.8482, 0.0853]], "relaxed_in": "r²SCAN", "starting_structure": "a calculated one from the Materials Project"}, "values": {"sites": {"Mg": {"Vzz_1e21_V_per_m2": 0.17, "asymmetry": 0.0, "isotope": "25Mg", "quadrupole_coupling_size_MHz": 0.818, "highest_NQR_line_MHz": 0.245}, "Cr": {"Vzz_1e21_V_per_m2": -0.8, "asymmetry": 0.0, "isotope": "53Cr", "quadrupole_coupling_size_MHz": 2.9, "highest_NQR_line_MHz": 1.45}, "Ti": {"Vzz_1e21_V_per_m2": -4.17, "asymmetry": 0.55, "Vzz_axis": "at 46° to its shortest bond (to S)", "isotope": "49Ti", "quadrupole_coupling_size_MHz": 24.9, "highest_NQR_line_MHz": 5.18}, "S1": {"Vzz_1e21_V_per_m2": -0.45, "asymmetry": 0.0, "isotope": "33S", "quadrupole_coupling_size_MHz": 0.757, "highest_NQR_line_MHz": 0.379}, "S2": {"Vzz_1e21_V_per_m2": 2.55, "asymmetry": 0.14, "isotope": "33S", "quadrupole_coupling_size_MHz": 4.28, "highest_NQR_line_MHz": 2.15}}}, "ground_state": {"method": "r²SCAN", "program": "dft", "energy_above_hull_meV_per_atom": 61, "magnetic_order": "ferromagnetic", "kind_of_order_is_decided_in_this_method": false}, "notes_on_the_results": {"notes": ["At Mg, Cr, S1 and S2, a coarser mesh of k-points may change the gradient by up to a quarter, or by 0.04 × 10²¹ V/m² where it is small.", "The remaining notes are on the crystal's structure and ground state.", "The magnetic order is undecided, since the lowest states are too close to rank with confidence."]}, "run_times": {"this_property": ["r²SCAN single point with electric field gradients, 2 runs (14 atoms, spin-polarised): 23 s (7×7×7 k-mesh) and 41 s (9×9×9 k-mesh) on 16 vCPUs (AMD EPYC)."]}}